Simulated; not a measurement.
{"formula": "Cs2UI5Br", "space_group": "Cm", "property": "refractive index and optical absorption", "method": {"name": "r²SCAN+U by independent particles, moved to HSE06's gap, without excitons, local fields, phonons or spin–orbit coupling", "program": "dft", "known_error": "We have no test on magnets, and in our tests on 54 other crystals with direct gaps over 1.2 eV, it missed the refractive index measured below the gap by 3% on average."}, "notes": ["Spin–orbit coupling, which is left out, splits a partly filled f shell, and may change the gap and this spectrum markedly.", "The onsets share the error of HSE06's gap. We have no test on such magnets, and in our tests on four magnetic dioxides of actinides HSE06 missed the measured gap by 0.3 eV on average.", "The remaining notes are on the crystal's structure and ground state.", "The ground state's moments on uranium are the spins alone, without the orbital moments that spin–orbit coupling brings. The real moments on uranium, and their order, may be quite different, or they may vanish.", "An order of f orbitals can distort a crystal far more here than it really does.", "In our tests on UO₂, CeO₂ and CeF₃, the gap in r²SCAN+U was about 1 to 3 eV too narrow (against the measured gaps in Chen and Kaltsoyannis, J. Phys. Chem. C 126, 11426, 2022; Lukens et al., Chemical Science, 2023; and Itoh et al., Journal of Luminescence, 2009).", "With spin–orbit coupling a gap in r²SCAN+U is usually too narrow, so it needn't be nearer the real one than the gap without.", "r²SCAN+U can choose the wrong magnetic order, or give one to a crystal that really has none."], "caution": "The crystal's structure or ground state is in some doubt; see the notes after the results.", "structure": {"cell": {"a": 14.432, "b": 8.511, "c": 8.709, "beta": 126.74}, "sites": [["Cs", "2a", 0, 0, 0], ["Cs", "2a", 0.4969, 0, 0.4683], ["U", "2a", 0.2453, 0, 0.7228], ["I", "2a", 0.5033, 0, 0.0196], ["I", "4b", 0.2285, 0.2487, 0.9547], ["I", "4b", 0.2699, 0.2502, 0.5012], ["Br", "2a", 0.0089, 0, 0.4457]], "relaxed_in": "r²SCAN+U (U = 1 eV on uranium)", "starting_structure": "a calculated one from the Alexandria database"}, "values": {"refractive_index_at_long_wavelengths": 1.89, "electronic_permittivity": 3.57, "refractive_index_at_589_nm": 1.96, "refractive_index_at_589_nm_by_polarisation": {"perpendicular to the bc plane": 1.95, "along c": 1.97, "along b": 1.97}, "birefringence_at_long_wavelengths": 0.014, "birefringence_at_589_nm": 0.017, "abbe_number": null, "onset_of_direct_absorption_at_1_per_μm_eV": 2.84, "onset_above_band_gap_eV": 0.13, "onset_of_direct_absorption_at_10_per_μm_eV": 4.3, "direct_absorption_at_589_nm_per_μm": 0, "efficiency_of_an_ideal_solar_cell_0.5_μm_thick_by_direct_absorption_percent": 5.9}, "ground_state": {"method": "r²SCAN+U", "program": "dft", "energy_above_hull_meV_per_atom": 1, "magnetic_order": "antiferromagnetic", "kind_of_order_is_decided_in_this_method": false}, "notes_on_the_results": {"notes": ["Every transition is moved up by 1.12 eV, which makes the least direct gap 2.72 eV, as in HSE06. That is also its band gap, to within 0.02 eV.", "The transition across r²SCAN+U's least direct gap is forbidden or nearly so: its Kane energy 2|p|²/m is under 0.01 eV. The first transition at that point whose mean Kane energy is 1 eV or more lies 2.00 eV higher.", "The polarisations' onsets lie close together: their spread, from where one reaches 1 per μm to where all do, is 0.02 eV.", "Up to 10 eV, the mean ε₂, smoothed by 0.1 eV, has peaks of 2.2 at 4.9 eV, 3.3 at 5.7 eV and 5.3 at 8.4 eV.", "The mean index rises by 0.0703 from 656 to 486 nm, for an Abbe number of 13.7, which doesn't count, since the crystal absorbs at or near those wavelengths.", "Sunlight (AM1.5G) offers 3.9 mA/cm² above the band gap of 2.71 eV, of which a film 500 nm thick on a mirror, with no reflection at its front, absorbs 2.7. With only the radiative loss of a perfect absorber with that gap, a film's efficiency would be 5.9%.", "In a magnet one shift for all transitions is crude, and those within an ion's own shell, which colour many such crystals, are missing. With uranium, spin–orbit coupling could lower the edge by anything from almost nothing to about 1.2 eV, and no value from this spectrum is corrected for that. If p, d or f levels of uranium and I form a band edge, spin–orbit coupling mixes them, which can brighten a weak or forbidden transition, though not one that parity forbids. r²SCAN+U misplaces the f levels of uranium, so the transitions from or to them are unreliable.", "The remaining notes are on the crystal's structure and ground state.", "The crystal's relaxation began in space group I4mm with 9 atoms in the primitive cell, and didn't keep that symmetry.", "The magnetic order is undecided, since the lowest states are too close to rank with confidence. The spins lie 8.4 Å or more apart and hardly couple, so they would be paramagnetic at all but the lowest temperatures.", "The gap depends on the order: in r²SCAN+U and on the same k-points, another state, with a net moment of 2.0 μB per formula unit, has a gap that is 0.14 eV narrower."]}, "run_times": {"this_property": ["HSE06 single point with band energies, 2 runs (18 atoms, 8 k-points, bands at 5 k-points, spin-polarised): 13 to 75 min each on 32 vCPUs (Intel Xeon).", "PBEsol+U single point, 2 runs (18 atoms, 4 k-points, spin-polarised): 38 to 79 s each on 4 vCPUs (Intel Xeon).", "PBEsol+U search for the lowest filling of the orbitals (18 atoms, 4 k-points, spin-polarised, light settings): 14 min on 4 vCPUs (Intel Xeon).", "r²SCAN+U single point with independent-particle optics, 2 runs (18 atoms, 54 k-points, spin-polarised): 2.1 min (1 k-point for the optics, 67 empty bands) and 1.9 h (163 empty bands, k·p interpolation between the k-points) on 16 vCPUs.", "Together these used 79 vCPU-hours."]}}